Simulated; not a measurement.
{"formula": "AgMg2AlTe4", "space_group": "I-42m", "property": "self-trapping of a carrier as a small polaron", "of": {"carrier": "hole"}, "method": {"name": "r²SCAN+rVV10 supercell at one k-point, searched from several distortions in PBEsol, with the carrier's self-interaction avoided by taking its energy from an orbital of the distorted, neutral cell and its forces from a run with a twentieth of it, and corrected for the cell's size", "program": "VASP 6.6.1, with our DFT code for the permittivities, and pydefect 0.10.1 for the correction", "known_error": "In 34 cases in oxides and halides, of which only three were free holes, it agreed with measurement on whether a carrier traps itself."}, "notes": ["A starting distortion around a single atom was calculated for Te and Ag, and for no other element.", "The values leave out spin–orbit coupling.", "The remaining notes are on the crystal's structure and ground state.", "r²SCAN+rVV10 puts Cu's and Ag's filled d levels too high, so such a compound's gap is typically 0.6 to 1.1 eV too narrow, and can close.", "With spin–orbit coupling a gap in r²SCAN+rVV10 is usually too narrow, so it needn't be nearer the real one than the gap without."], "caution": "Some of these results are doubtful; see the notes after them.", "values": {"trapping_energy_eV": 0.0}, "structure": {"cell": {"a": 6.402, "c": 12.414}, "sites": [["Ag", "2a", 0, 0, 0], ["Mg", "4d", 0, 0.5, 0.25], ["Al", "2b", 0, 0, 0.5], ["Te", "8i", 0.2378, 0.2378, 0.3794]], "relaxed_in": "r²SCAN+rVV10", "starting_structure": "a calculated one from the Alexandria database"}, "ground_state": {"method": "r²SCAN+rVV10", "program": "our DFT code", "energy_above_hull_meV_per_atom": 6, "magnetic_order": "none"}, "notes_on_the_results": {"notes": ["The supercell has 48 atoms, and its images lie 11.9 Å apart. In that cell, at one mean-value k-point, away from Γ, VASP relaxed four starting distortions with PBEsol, and then with r²SCAN+rVV10 the two lowest that stayed localised. In r²SCAN+rVV10, at that k-point, the undistorted cell's highest filled orbital is 73% on Te and 24% on Ag, counting only what lies within spheres about the atoms.", "No self-trapped hole was found. Held on and around one Ag (one with 4 Te neighbours), it costs 0.08 eV more than a free hole at the valence-band top, and is on the verge of spreading out. So the trapping energy is given as 0, though that cost is within this method's error. A large polaron, wider than the cell, isn't ruled out."]}, "run_times": {"this_property": ["Our DFT code, r²SCAN single point, 2 runs (8 atoms): 10 s (36 k-points) and 26 s (147 k-points) on 4 vCPUs.", "Our DFT code, r²SCAN single point with band energies, 2 runs (8 atoms, 36 k-points): 8 s (bands at 3 k-points) and 17 s (bands at 39 k-points) on 4 vCPUs (Intel Xeon 6975P-C).", "Our DFT code, r²SCAN DFPT Γ-point phonons, permittivity and Born charges with their ground state (8 atoms, 75 k-points, 7×7×7 k-mesh for the density and further k-points of its own for the field's response): 43 s on 16 vCPUs (AMD EPYC).", "pydefect, finite-size charge corrections, 6 runs: 3 to 4 s each on 4 vCPUs (AMD EPYC), summing to 20 s."]}}